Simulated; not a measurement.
{"material": "amorphous SiO₂/largely crystalline HfO₂ with an oxide layer of 50% Ce and 50% Gd, at 10.9×10¹⁴ cations/cm²", "family": "thinner and thicker dipole layers between amorphous silica and largely crystalline hafnia", "design": {"dopant": "Ce", "codopant": "Gd", "share": 50, "cations": 12}, "added_cations_1e14_per_cm2": {"Ce": 5.44, "Gd": 5.44}, "method": "Learned potentials made this structure. NEP89 quenched the two films, and PET-MAD relaxed them, and then, with every mass set to 25 u, melted the middle of the stack at 5000 K, held it at 3200 K for 4.5 ps, cooled it to 1400 K in 9 ps and then to 100 K, and relaxed it. r²SCAN in VASP at 420 eV (PAW, Γ point, dipole correction) then relaxed it for up to 12 steps, towards 0.12 eV/Å. Atoms tagged 0 stayed where the potentials put them, and those tagged 2 moved as one body. A threshold shift is the vacuum step of a blank, which is the same stack with a layer of HfO₂, less this stack's. The learned potential is poor for open 4f shells, so it melted Y in place of Gd, and only the DFT relaxation tells the two apart. There Gd is trivalent, with its 4f electrons held in the core, so their levels are left out of the gap. Our DFT code has no PAW file of Eu, Gd or Yb with 4f in the core, so VASP calculated these cells. The undoped ones are our DFT code's. The blank's layer has as many cations as this one. What HSE06 adds to the blank is taken from a blank with eight. No cell was tested for whether bonds still join the silica to the hafnia.", "check_against_measurements": "At this dose the method failed its check. With La, Al and Y, mean shifts from the blank were 0.37 V off, where predicting no shift gives 0.29, though the three came out in the measured order. From the stack with no layer, which wasn't the check's zero, they were 0.20 V off. The measured values were interpolated or scaled from other doses, and the other elements and quantities are unchecked at this one. No measured shift was compared for Ce. Measured with Gd alone, in other stacks: about −0.35 V from a cap of unknown dose, though +0.11 V without the gate's silicon overlayer (Caraveo-Frescas et al., Applied Physics Letters, 2012).", "limits": "There is no silicon channel, gate metal or fixed charge, and the layer was put at the interface by hand. The potentials have no explicit long-range electrostatics. PET-MAD's energies favour large dipoles more than r²SCAN's do, so it probably exaggerates differences between layers. The slab's free faces can set its gap. The melt's height is fixed by an assumed volume for each oxide, which the added thickness mostly repeats.", "note": "This is one small glass. Its step scatters from glass to glass by 0.6 to 1.2 V, depending on the layer, so only the mean of many is a prediction. A state's shares are of its weight inside VASP's PAW spheres, and another division would give other shares.", "zero_of_the_shifts": "The blank only adds HfO₂ to HfO₂, which should shift nothing, yet its vacuum step lies 0.41 ± 0.05 V from that of the stack with no layer, for an unknown cause. So the zero of these shifts is unsure by about that much, and those from the blank were mostly more negative than the measured ones.", "threshold_shift_of_all_cells_V": {"mean": -0.702, "standard_error": 0.07, "cells": 125, "mean_from_the_stack_with_no_layer": -0.285}, "r2SCAN": {"vacuum_step_hafnia_less_silica_eV": -0.095, "slab_gap_eV": 0.923, "highest_filled_state_shares": {"O": 0.83, "Si": 0.0, "Hf": 0.03, "Ce": 0.11, "Gd": 0.03}, "lowest_empty_state_shares": {"O": 0.0, "Si": 0.0, "Hf": 0.0, "Ce": 1.0, "Gd": 0.0}, "threshold_shift_V": -1.7, "largest_force_left_eV_per_angstrom": 1.221, "dopants": {"Ce": {"effective_coordination_number": 4.6, "oxygen_bond_angstrom": 2.19, "share_of_its_oxygens_on_Si": 0.36, "share_of_its_oxygens_on_Hf": 0.36}, "Gd": {"effective_coordination_number": 5.54, "oxygen_bond_angstrom": 2.287, "share_of_its_oxygens_on_Si": 0.37, "share_of_its_oxygens_on_Hf": 0.4}}, "Si_O_Si_bridges": 40, "oxygens_on_one_Si": 16, "O_O_bonds": 0}, "structure_from_the_learned_potentials": {"cell_angstrom": [10.5, 10.5, 31.0], "elements": "O O O O O O O O O O Si O O Si O Si O Si Si Si O O Si O Si Si O O O O O O O O O Si Si Si Si O O O O Si Si Si Si O O O O O O Si O Si Si Si O Si Si O O O Si O O O O O O O O O Hf O O Hf O O O O Hf Hf O Hf Hf O O O O O O O Hf Hf Hf O O O Hf O O O O Hf O O O O O Hf Hf O O O O Hf O O O Hf Hf O O Hf Hf O O O Hf O Hf O O Hf Hf O Hf O Hf O O O O O O Ce O O Ce Ce O O O Ce O Ce O O O Gd O Gd O O O Gd Gd O O Ce Gd O O O Gd", "tags": "111111010110011001101100110001111110100000001100101011010100010101000000212212122222111121121111122112211112221212222211212122112222211111212211111111111111111111111111111111111", "positions_angstrom": [[10.194, 4.547, 10.613], [7.428, 8.874, 12.237], [5.966, 0.211, 18.219], [0.885, 0.057, 10.583], [2.29, 4.469, 11.199], [8.494, 4.2, 13.27], [4.453, 9.65, 6.819], [9.894, 7.715, 21.935], [8.537, 1.467, 6.37], [0.823, 7.011, 14.1], [2.906, 5.942, 11.612], [7.376, 3.233, 5.057], [0.946, 4.693, 7.059], [4.605, 7.476, 13.701], [5.845, 0.051, 10.682], [6.876, 3.673, 8.981], [5.668, 2.308, 6.582], [5.985, 9.109, 11.506], [1.082, 3.62, 10.488], [7.638, 4.477, 6.098], [7.638, 4.596, 10.102], [6.967, 2.131, 9.559], [7.037, 1.801, 5.842], [3.736, 7.984, 8.878], [1.598, 2.445, 17.123], [10.19, 10.19, 9.604], [4.227, 7.091, 6.471], [0.634, 2.072, 6.65], [2.06, 8.692, 6.952], [8.859, 9.69, 10.394], [1.323, 1.09, 16.298], [4.103, 6.09, 10.531], [5.715, 3.264, 13.587], [0.909, 7.126, 16.769], [1.649, 6.987, 11.542], [10.15, 5.696, 7.083], [1.072, 7.89, 12.775], [1.544, 3.213, 7.388], [5.978, 0.838, 9.229], [6.539, 0.26, 5.465], [0.088, 8.867, 8.785], [5.784, 6.479, 8.448], [7.687, 3.846, 7.596], [4.573, 2.698, 7.708], [8.782, 8.453, 11.458], [4.882, 7.122, 9.604], [0.469, 8.68, 7.203], [9.09, 5.178, 5.958], [5.978, 8.009, 10.335], [5.279, 3.87, 8.623], [4.828, 8.7, 12.544], [10.352, 9.984, 6.427], [3.604, 6.224, 13.053], [0.139, 7.676, 15.444], [9.738, 0.863, 8.557], [6.167, 1.229, 16.934], [5.798, 6.813, 6.84], [9.021, 5.536, 10.068], [4.536, 1.378, 8.664], [9.944, 0.983, 6.957], [3.575, 8.362, 7.289], [8.77, 6.927, 10.836], [6.461, 5.6, 6.011], [2.758, 1.268, 13.821], [6.073, 9.755, 6.682], [1.986, 9.178, 13.112], [9.519, 5.755, 8.576], [6.605, 8.215, 6.53], [3.15, 3.108, 7.047], [6.627, 10.364, 8.098], [1.504, 2.949, 8.976], [10.481, 7.232, 6.686], [4.638, 1.141, 24.125], [1.17, 10.066, 20.242], [1.136, 7.862, 25.515], [1.133, 9.116, 23.932], [9.922, 10.219, 22.217], [6.385, 5.277, 24.414], [2.914, 2.524, 21.971], [1.138, 6.39, 24.127], [6.384, 3.903, 25.885], [8.132, 9.118, 23.932], [9.885, 5.279, 24.415], [4.638, 2.61, 25.517], [8.053, 4.849, 16.472], [1.098, 3.549, 21.815], [9.885, 0.931, 20.435], [9.806, 2.418, 22.098], [8.135, 6.393, 24.125], [10.139, 0.522, 18.471], [2.887, 7.684, 21.894], [1.139, 3.864, 23.935], [4.6, 4.96, 20.42], [8.085, 7.365, 20.133], [2.852, 6.163, 20.513], [1.164, 8.861, 21.822], [4.828, 8.974, 18.448], [2.887, 1.463, 25.942], [2.885, 3.904, 25.893], [1.101, 7.45, 19.976], [8.148, 3.47, 21.889], [9.881, 1.464, 25.942], [2.888, 6.714, 25.943], [6.39, 4.968, 22.264], [6.327, 10.253, 22.238], [6.414, 6.139, 20.547], [4.817, 1.198, 15.978], [6.385, 9.154, 25.89], [8.136, 1.146, 24.116], [4.636, 6.392, 24.123], [2.901, 10.188, 22.287], [9.883, 0.028, 24.416], [4.659, 3.521, 21.847], [6.384, 6.712, 25.942], [9.886, 6.714, 25.941], [4.642, 9.117, 23.93], [4.633, 3.865, 23.934], [2.885, 0.028, 24.415], [6.34, 7.703, 21.966], [0.943, 2.211, 20.318], [1.135, 1.141, 24.132], [4.6, 8.859, 21.841], [4.637, 7.862, 25.515], [8.133, 2.206, 20.047], [2.886, 9.155, 25.884], [8.136, 2.612, 25.511], [6.406, 0.959, 20.486], [7.585, 1.069, 16.2], [8.136, 3.87, 23.929], [6.39, 1.461, 25.939], [8.135, 7.862, 25.516], [9.884, 3.906, 25.886], [6.388, 0.025, 24.414], [2.832, 5.027, 22.256], [9.523, 1.232, 13.349], [9.86, 6.189, 20.559], [8.111, 8.811, 21.774], [6.452, 5.336, 18.599], [1.136, 2.614, 25.519], [6.425, 2.374, 22.033], [2.886, 5.276, 24.419], [9.881, 9.155, 25.887], [9.925, 4.995, 22.268], [8.183, 4.824, 20.412], [9.242, 8.837, 17.6], [4.84, 2.334, 20.103], [2.73, 2.314, 18.305], [8.298, 3.816, 18.194], [0.59, 2.499, 11.524], [0.16, 3.182, 17.528], [8.046, 7.192, 17.388], [1.063, 0.612, 12.654], [9.625, 5.757, 18.51], [5.982, 6.73, 14.007], [4.668, 7.543, 19.985], [4.022, 2.977, 14.627], [10.12, 8.559, 12.361], [4.57, 4.07, 18.126], [3.058, 9.378, 17.668], [8.062, 10.176, 20.339], [9.068, 7.307, 15.418], [9.586, 0.331, 16.431], [6.313, 2.692, 17.719], [2.861, 1.155, 20.258], [4.69, 10.118, 20.243], [0.53, 9.284, 15.513], [5.02, 4.356, 15.959], [0.879, 8.979, 18.295], [2.882, 10.012, 15.405], [2.334, 3.649, 16.229], [3.085, 5.646, 18.483], [8.644, 2.662, 12.194], [1.126, 5.211, 17.688], [6.095, 7.974, 17.375], [3.905, 8.221, 14.92], [1.122, 4.942, 20.258], [6.824, 4.925, 14.639]]}, "structure_after_r2SCAN": {"cell_angstrom": [10.5, 10.5, 31.0], "elements": "O O O O O O O O O O Si O O Si O Si O Si Si Si O O Si O Si Si O O O O O O O O O Si Si Si Si O O O O Si Si Si Si O O O O O O Si O Si Si Si O Si Si O O O Si O O O O O O O O O Hf O O Hf O O O O Hf Hf O Hf Hf O O O O O O O Hf Hf Hf O O O Hf O O O O Hf O O O O O Hf Hf O O O O Hf O O O Hf Hf O O Hf Hf O O O Hf O Hf O O Hf Hf O Hf O Hf O O O O O O Ce O O Ce Ce O O O Ce O Ce O O O Gd O Gd O O O Gd Gd O O Ce Gd O O O Gd", "tags": "111111010110011001101100110001111110100000001100101011010100010101000000212212122222111121121111122112211112221212222211212122112222211111212211111111111111111111111111111111111", "positions_angstrom": [[10.258, 4.583, 10.557], [7.416, 8.893, 12.211], [5.852, -0.392, 17.747], [0.875, -0.004, 10.604], [2.248, 4.326, 11.245], [8.652, 3.954, 12.968], [4.453, 9.65, 6.819], [9.806, 7.018, 21.482], [8.537, 1.467, 6.37], [0.76, 6.664, 13.69], [2.834, 5.841, 11.457], [7.376, 3.233, 5.057], [0.946, 4.693, 7.059], [4.654, 7.277, 13.549], [5.832, 0.009, 10.665], [6.876, 3.673, 8.981], [5.668, 2.308, 6.582], [5.942, 9.086, 11.536], [1.006, 3.538, 10.499], [7.638, 4.477, 6.098], [7.645, 4.583, 10.085], [6.966, 2.123, 9.56], [7.037, 1.801, 5.842], [3.736, 7.984, 8.878], [1.581, 1.958, 16.344], [10.181, 10.185, 9.603], [4.227, 7.091, 6.471], [0.634, 2.072, 6.65], [2.06, 8.692, 6.952], [8.825, 9.7, 10.364], [1.275, 0.697, 15.345], [4.004, 5.904, 10.336], [6.273, 2.858, 13.144], [0.69, 6.439, 16.365], [1.654, 6.961, 11.268], [10.15, 5.696, 7.083], [1.051, 7.772, 12.56], [1.544, 3.213, 7.388], [5.978, 0.838, 9.229], [6.539, 0.26, 5.465], [0.088, 8.867, 8.785], [5.784, 6.479, 8.448], [7.687, 3.846, 7.596], [4.573, 2.698, 7.708], [8.75, 8.437, 11.407], [4.826, 7.048, 9.592], [0.469, 8.68, 7.203], [9.09, 5.178, 5.958], [5.852, 7.894, 10.463], [5.279, 3.87, 8.623], [4.813, 8.745, 12.648], [10.352, 9.984, 6.427], [3.561, 6.197, 12.852], [-0.019, 7.11, 15.062], [9.738, 0.863, 8.557], [6.123, 0.646, 16.502], [5.798, 6.813, 6.84], [9.035, 5.506, 10.073], [4.536, 1.378, 8.664], [9.944, 0.983, 6.957], [3.575, 8.362, 7.289], [8.715, 6.91, 10.81], [6.461, 5.6, 6.011], [3.09, 1.081, 13.323], [6.073, 9.755, 6.682], [1.985, 9.007, 13.038], [9.519, 5.755, 8.576], [6.605, 8.215, 6.53], [3.15, 3.108, 7.047], [6.627, 10.364, 8.098], [1.504, 2.949, 8.976], [10.481, 7.232, 6.686], [4.55, 0.357, 23.619], [1.017, 9.423, 19.786], [1.048, 7.078, 25.008], [1.046, 8.332, 23.425], [9.817, 9.503, 21.726], [6.297, 4.494, 23.908], [2.828, 1.791, 21.366], [1.05, 5.607, 23.62], [6.296, 3.119, 25.378], [8.044, 8.334, 23.425], [9.798, 4.495, 23.908], [4.55, 1.827, 25.01], [8.046, 4.332, 16.139], [1.028, 2.83, 21.312], [9.819, 0.256, 19.944], [9.725, 1.684, 21.57], [8.047, 5.61, 23.618], [10.149, -0.014, 17.918], [2.806, 6.964, 21.463], [1.051, 3.081, 23.428], [4.534, 4.322, 19.971], [8.019, 6.699, 19.674], [2.784, 5.498, 20.088], [1.088, 8.165, 21.335], [4.708, 8.362, 18.016], [2.8, 0.679, 25.436], [2.798, 3.12, 25.386], [1.04, 6.785, 19.546], [8.059, 2.749, 21.4], [9.793, 0.68, 25.435], [2.8, 5.93, 25.436], [6.308, 4.231, 21.782], [6.263, 9.531, 21.742], [6.336, 5.459, 20.136], [4.79, 0.746, 15.527], [6.297, 8.37, 25.384], [8.048, 0.362, 23.61], [4.548, 5.609, 23.617], [2.81, 9.445, 21.781], [9.796, -0.756, 23.909], [4.552, 2.809, 21.34], [6.297, 5.928, 25.435], [9.798, 5.93, 25.434], [4.554, 8.333, 23.423], [4.545, 3.082, 23.427], [2.798, -0.756, 23.908], [6.256, 7.008, 21.475], [0.828, 1.599, 19.745], [1.047, 0.357, 23.625], [4.499, 8.179, 21.358], [4.55, 7.078, 25.008], [8.049, 1.556, 19.539], [2.798, 8.371, 25.377], [8.048, 1.828, 25.004], [6.324, 0.281, 20.011], [7.469, 0.404, 15.699], [8.048, 3.086, 23.422], [6.302, 0.677, 25.433], [8.047, 7.079, 25.009], [9.796, 3.122, 25.38], [6.3, -0.758, 23.908], [2.765, 4.273, 21.77], [9.534, 0.924, 13.379], [9.803, 5.5, 20.156], [8.036, 8.142, 21.289], [6.375, 4.702, 18.174], [1.048, 1.83, 25.012], [6.322, 1.664, 21.521], [2.799, 4.492, 23.913], [9.793, 8.372, 25.38], [9.849, 4.241, 21.781], [8.092, 4.165, 19.974], [9.08, 8.31, 17.162], [4.772, 1.722, 19.533], [2.629, 1.69, 17.586], [8.278, 3.173, 17.792], [0.45, 2.378, 11.46], [0.108, 2.586, 16.791], [8.014, 6.613, 17.113], [1.096, 0.59, 12.662], [9.562, 5.072, 18.141], [6.049, 6.508, 13.533], [4.536, 6.925, 19.53], [4.301, 2.591, 14.17], [10.114, 8.523, 12.268], [4.563, 3.498, 17.694], [2.945, 9.0, 17.35], [7.988, 9.538, 19.853], [8.913, 6.711, 14.961], [9.559, -0.14, 15.863], [6.307, 2.11, 17.245], [2.744, 0.501, 19.541], [4.642, 9.481, 19.782], [0.44, 8.68, 15.327], [5.15, 3.934, 15.412], [0.753, 8.348, 17.806], [3.052, 9.663, 15.058], [2.405, 3.192, 15.608], [3.078, 5.034, 18.038], [8.415, 2.257, 12.207], [1.077, 4.572, 17.302], [6.048, 7.351, 17.073], [4.051, 7.81, 14.916], [1.071, 4.288, 19.804], [7.075, 4.783, 14.237]]}, "run_times": ["melt and quench of 2 cells with the learned potential PET-MAD, 64 runs (177 atoms): 2,506 to 5,642 s each on 4 vCPUs (AMD EPYC, Intel Xeon).", "r²SCAN relaxation in VASP, 128 runs (177 atoms): 2,319 to 20,330 s each on 16 vCPUs (AMD EPYC, Intel Xeon).", "HSE06 single point in VASP, 4 runs (177 atoms): 1,984 to 5,320 s each on 16 vCPUs (AMD EPYC)."]}